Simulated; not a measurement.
{"series": "on α-cristobalite SiO₂(101) with 4.9 single silanols per nm²: first SiH(NMe₂)₃ binds at O–H and loses NMe₂ as HNMe₂; and in this step the radical R takes a hydrogen from the grafted group's NMe₂", "what_changes": "the radical R", "about": "These values are gathered from the members' own records, and the series may have further members that aren't given here. A pair of members is compared in the methods that have both. The methods disagree on it if two put it in opposite orders, each by more than any stated margin, and it's otherwise too close to tell if one is within that margin. Signs are counted likewise. A percentage is null where the mean size is within the margin. Agreement between methods doesn't show that they're right.", "quantities": [{"quantity": "the reaction energy, in eV", "methods_and_checks": [{"for": ["H"], "about": "Plane-wave PAW DFT on slabs in the DFT code, with no zero-point terms. A learned potential proposed the structures, r²SCAN+rVV10 converged them, and any other method is a single point on those. This sort of step hasn't been checked against measurements. Where 17 of our saddles' energies from the gas were set against experiments, mostly for small molecules on silicon and metals, r²SCAN+rVV10 was off by 0.38 eV on average (70% of their mean size), and too low in 16. On the same structures the error was 0.30 eV (55%) in rev-vdW-DF2, 0.28 eV (51%) in RPBE. RPBE has no dispersion term, so can put a state that dispersion binds, as it does a large adsorbed molecule, far too high. The methods' agreement is therefore also counted without it. A value “on a cluster” is a hybrid's on the slab, corrected to the named method on a cluster that is cut from it, and so isn't independent of that hybrid's."}, {"for": ["O"], "about": "Plane-wave PAW DFT on slabs in the DFT code, with no zero-point terms. A learned potential proposed the structures, r²SCAN+rVV10 converged them, and any other method is a single point on those. This sort of step hasn't been checked against measurements. Where 17 of our saddles' energies from the gas were set against experiments, mostly for small molecules on silicon and metals, r²SCAN+rVV10 was off by 0.38 eV on average (70% of their mean size), and too low in 16. On the same structures the error was 0.30 eV (55%) in rev-vdW-DF2, 0.28 eV (51%) in RPBE. RPBE has no dispersion term, so can put a state that dispersion binds, as it does a large adsorbed molecule, far too high. The methods' agreement is therefore also counted without it."}], "members": [{"member": "H", "note": "Its radical was aimed by rule, with no wider search.", "r²SCAN+rVV10": -0.63, "HSE06-D3(BJ)": -0.48, "rev-vdW-DF2": -0.73, "RPBE": -0.73, "ωB97M-V": -0.5}, {"member": "O", "r²SCAN+rVV10": -0.67, "HSE06-D3(BJ)": -0.54, "rev-vdW-DF2": -0.72, "RPBE": -0.77, "ωB97M-V": -0.46}], "agreement": {"margin": 0.03, "all methods but RPBE": {"on_each_member's_sign": {"agree": 2, "disagree": 0}, "on_each_pair's_order": {"agree": 0, "disagree": 1}}, "all methods": {"on_each_member's_sign": {"agree": 2, "disagree": 0}, "on_each_pair's_order": {"agree": 0, "disagree": 1}}, "HSE06-D3(BJ) against r²SCAN+rVV10": {"on_each_member's_sign": {"agree": 2, "disagree": 0}, "on_each_pair's_order": {"agree": 1, "disagree": 0}, "mean_difference": 0.14, "mean_absolute_difference_as_percent_of_the_mean_size": 21.5, "mean_absolute_difference_in_changes_between_members_as_percent_of_their_mean_size": 50.0}, "rev-vdW-DF2 against r²SCAN+rVV10": {"on_each_member's_sign": {"agree": 2, "disagree": 0}, "on_each_pair's_order": {"agree": 0, "disagree": 0, "too_close_to_tell": 1}, "mean_difference": -0.075, "mean_absolute_difference_as_percent_of_the_mean_size": 11.5, "mean_absolute_difference_in_changes_between_members_as_percent_of_their_mean_size": 125.0}, "ωB97M-V against r²SCAN+rVV10": {"on_each_member's_sign": {"agree": 2, "disagree": 0}, "on_each_pair's_order": {"agree": 0, "disagree": 1}, "mean_difference": 0.17, "mean_absolute_difference_as_percent_of_the_mean_size": 26.2, "mean_absolute_difference_in_changes_between_members_as_percent_of_their_mean_size": 200.0}, "RPBE against r²SCAN+rVV10": {"on_each_member's_sign": {"agree": 2, "disagree": 0}, "on_each_pair's_order": {"agree": 1, "disagree": 0}, "mean_difference": -0.1, "mean_absolute_difference_as_percent_of_the_mean_size": 15.4, "mean_absolute_difference_in_changes_between_members_as_percent_of_their_mean_size": 0.0}}}]}